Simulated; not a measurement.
{"formula": "Ge2TeSe", "space_group": "Pm", "property": "relaxed structure and formation energy", "method": {"name": "r²SCAN+rVV10", "program": "dft", "known_error": "On compounds with a large volume per atom in our tests, it missed measured formation enthalpies by 0.06 eV per atom and volumes by 1.7% on average. Its competing phases and elements may have used one too. Put on one zero, their energies agreed within 0.13 meV per atom in nine of ten, but about one magnetic run in fifty ended in another state."}, "notes": ["A learned potential took the relaxation's first steps, and DFT finished it. No distortion of lower symmetry was looked for, except any that an order of spins or orbitals brings, so the crystal may be unstable against one.", "The values with spin–orbit coupling rest on a further run, with no atom moved. All the others leave it out.", "The hull is built from a list of measured and predicted phases of these elements, in the same method. Most of those were relaxed by a learned potential and then loosely by DFT, which in a few left the potential's cell as it was.", "A label such as Ge1 counts that element's sites, in the structure's order.", "The formation energy is relative to diamond Ge, trigonal Te and trigonal Se."], "caution": "Some of these results are doubtful; see the notes after them.", "structure": {"cell": {"a": 4.276, "b": 4.045, "c": 5.91, "beta": 94.32}, "sites": [["Ge", "1a", 0, 0, 0], ["Ge", "1b", 0.4645, 0.5, 0.4688], ["Te", "1a", 0.9223, 0, 0.5162], ["Se", "1b", 0.3965, 0.5, 0.03]], "relaxed_in": "r²SCAN+rVV10", "before_relaxation": {"source": "an ordered model of a disordered alloy, made by putting other elements into a structure from the Materials Project or the Crystallography Open Database and relaxing it with the learned potential PET-OMat", "space_group": "Pm", "cell": {"a": 4.346, "b": 4.09, "c": 5.992, "beta": 94.5}, "sites": [["Ge", "1a", 0, 0, 0], ["Ge", "1b", 0.4634, 0.5, 0.4679], ["Te", "1a", 0.9162, 0, 0.5159], ["Se", "1b", 0.3968, 0.5, 0.0301]]}}, "values": {"formation_energy_eV_per_atom": -0.097, "energy_above_hull_meV_per_atom": 58, "cohesive_energy_eV_per_atom": 3.43, "band_gap_eV": 0.0, "states_at_fermi_level_per_eV_per_atom": 0.003, "unenhanced_sommerfeld_coefficient_mJ_per_K2_per_mol_of_atoms": 0.007, "density_g_per_cm3": 5.73, "volume_Å3_per_atom": 25.48, "magnetic_order": "none", "formation_energy_with_spin_orbit_eV_per_atom": -0.093, "band_gap_with_spin_orbit_eV": 0.0, "states_at_fermi_level_with_spin_orbit_per_eV_per_atom": 0.004, "dimensions_of_bonding": 3, "is_polar": true, "nearest_neighbours_Å": {"Ge–Se": 2.59, "Ge–Te": 2.81}, "neighbours": {"Ge1": "4 Se (2 at 2.64 and 2 at 3.29 Å) and 2 Te at 2.85 and 3.09 Å", "Ge2": "1 Se at 2.59 Å and 4 Te (2 at 2.81 and 2 at 3.10 Å)", "Te": "6 Ge at 2.81 to 3.10 Å", "Se": "6 Ge (3 at 2.59 to 2.64 and 3 at 3.29 to 3.35 Å)"}, "shortest_distances_of_other_pairs_Å": {"Ge–Ge": 3.86}, "lowest_mixture_of_other_formulas": [{"formula": "GeSe", "space_group": "R-3m", "share_of_atoms": 0.5, "formation_energy_eV_per_atom": -0.242, "structure_is_from": "Alexandria"}, {"formula": "GeTe", "space_group": "R-3m", "share_of_atoms": 0.5, "formation_energy_eV_per_atom": -0.069, "structure_is_from": "Alexandria"}], "energy_above_that_mixture_meV_per_atom": 58}, "notes_on_the_results": {"notes": ["The states at the Fermi level are averaged over about 0.1 eV. The mesh of k-points doesn't resolve so few, so they and the Sommerfeld coefficient are only rough.", "Through its 2 Te and 4 Se, Ge1 shares edges with 8 Ge, and corners with 10 Ge (Ge–Te/Se–Ge 93 to 167°). Through its 4 Te and 1 Se, Ge2 shares edges with 8 Ge, and corners with 8 Ge (Ge–Te–Ge 93 to 168°).", "The GeSe in the mixture lies 29 meV per atom below a measured form, which is in space group Pnma (COD 1528768).", "Another structure of this formula, one from the Materials Project in space group R-3m, lies 16 meV per atom above the crystal.", "No moments survive from a start with parallel spins.", "Any gap is under 0.05 eV, as the valence and conduction bands touch or nearly do. They are at most 0.04 eV apart.", "With spin–orbit coupling any gap is at most 0.02 eV.", "Its bands, in r²SCAN+rVV10, touch or overlap only slightly, and that functional can close a real gap."]}, "run_times": {"relaxation_and_ground_state": ["The learned potential PET-MAD, first guess at the structure, which DFT may not use (4 atoms): 9 s on 4 vCPUs (AMD EPYC).", "r²SCAN+rVV10 single point, 3 runs (4 atoms): from 4 s (108 k-points, light settings) to 7 s (90 k-points, spin-polarised) on 4 vCPUs (AMD EPYC), summing to 17 s.", "r²SCAN+rVV10 relaxation (4 atoms, 168 k-points, 10 steps): 15 s on 4 vCPUs (AMD EPYC).", "r²SCAN+rVV10 relaxation (4 atoms, 350 k-points, 7 steps): 11 s on 16 vCPUs (Intel Xeon).", "r²SCAN+rVV10 single point with band energies, 2 runs (4 atoms, 216 k-points): 8 s (bands at 339 k-points) and 26 s (bands at 2,024 k-points) on 16 vCPUs.", "r²SCAN+rVV10 single point with band energies, 4 runs (4 atoms, 216 k-points): from 6 s (bands at 40 k-points) to 7 s (bands at 42 k-points) on 4 vCPUs (AMD EPYC), summing to 25 s.", "r²SCAN+rVV10 single point with density of states (4 atoms, 1,440 k-points): 23 s on 16 vCPUs (Intel Xeon).", "r²SCAN+rVV10+SOC single point with density of states (4 atoms, 1,440 k-points): 2.5 min on 16 vCPUs (Intel Xeon).", "r²SCAN+rVV10+SOC single point with band energies (4 atoms, 1,440 k-points, bands at 15 k-points): 30 s on 16 vCPUs (AMD EPYC).", "Together these used 70 vCPU-minutes."]}}